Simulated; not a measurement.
{"property": "core-level binding energies and their shifts (XPS)", "surface": "bare AlN(10-10)", "species": "Si2Cl6 (hexachlorodisilane), adsorbed whole. 2 of its Cl are each bonded to 1 Al of the surface.", "structure_from": "r²SCAN+rVV10 in our DFT code relaxed it, after a search with a learned potential. It's the lowest structure found in which the adsorbate stays whole, but the search also met a lower product of a reaction. In that functional it lies at -1.13 eV from the clean slab and the free adsorbate.", "series": ["Core levels after adsorption of Si2Cl6 on the bare nonpolar faces of hexagonal semiconductors, changing the compound"], "slab": "The slab was cut from the bulk crystal, with 4 bilayers and a bare, relaxed back. The lowest 2 are held. Here its cell has 48 Al, 48 N, 2 Si and 6 Cl in all, on 0.93 nm², which makes 1.08 of the added species per nm².", "definition": "A binding energy is the energy that takes one electron out of that atom's core shell, with the other electrons relaxed and the nuclei held, as in the main line of an X-ray photoelectron spectrum (XPS). It counts from the clean face's vacuum level, with the substrate's own lines held where they are on the clean face, as spectra are aligned in practice. A measured spectrum counts from the sample's Fermi level, and so lies several eV lower, so it's the distances between the lines here, the substrate's included, that compare with one. A shift is this line less the other, so that a positive one is a higher binding energy. Its initial-state part is the change in the depth of the shell's Kohn–Sham level without a hole, and its final-state part is the rest, which is negative where the hole is better screened. Satellites, multiplets and vibrations are left out.", "method": "Plane-wave PAW DFT in VASP 6.6.1, in r²SCAN, HSE06 and PBEsol, all on that one structure, with a cutoff of 450 eV, real-space projectors, Gaussian smearing of 0.05 eV, the Γ point, and the Coulomb kernel cut off across the vacuum. The PAW files are Al_GW, N_GW, Si_GW and Cl_GW. Each energy is the difference of two self-consistent total energies, with and without the hole (ΔSCF). The hole is spherical and has no spin, and the rest of the core is frozen. The runs have no spin. The electron leaves the slab. Our own classical correction turns the thin slab, with a hole in every cell, into a thick solid with one hole. It treats the hole as a charge in a layered dielectric (after Komsa and Pasquarello, Phys. Rev. Lett. 110, 095505, 2013), whose permittivity is the slab's own answer to a field in r²SCAN. With a hole the bands' fillings are held, with few or no empty bands, so VASP's warnings of too few bands and of their order are expected. The energy is minimised until a step gains under 3 meV, or for at most 16 steps (twice, if those still gain over 30), in PBEsol from the ground state's orbitals, and then in each other functional from the last one's. That aims at the state which grows out of the ground state, though where the hole pulls an empty level down, electrons can drift into it. Charges are Bader's, from critic2, and count the hole's own. They're only a rough guide to a shift, since a hole makes its atom's basin swell, and the border between two atoms of one element moves easily. So a species' gain of Bader electrons overstates what the hole draws from the slab, most of all where its atom is bonded to the surface. A bond here is a distance within about 0.4 Å of the sum of two covalent radii.", "scale": "The calculation gives only differences, so each functional is made to match one measured line of each element, which no shift depends on: Si 2p3/2 at 107.1 eV in SiH4 gas (our estimate from the 107.3 eV that Ozaki et al., 2016 give for Si 2p, which we take for the doublet's centre); Cl 2p3/2 at 207.39 eV in HCl gas (as given by Beach, 1985); Al 2p3/2 at 72.7 eV from the Fermi level in aluminium (as given by Preobrajenski et al., 2021), with HSE06 made to match r²SCAN on AlCl3 gas instead; N 1s at 405.52 eV in NH3 gas (as given by Jana and Herbert, 2023). ", "known_errors": "Our lab check was on OH, water and small molecules on oxides, half of them on TiO₂. r²SCAN missed 14 measured shifts between two lines of one element in one sample by 0.30 eV on average, or 11% of their mean size (HSE06 by 0.31 eV and PBEsol by 0.29 eV), and by 1.1 at most, and had the right sign in 14 of the 14 of 0.2 eV or more. It missed 4 distances between lines of unlike elements by 0.34 eV on average, or 0.16% (HSE06 by 0.26 eV and PBEsol by 0.53 eV), and by 0.5 at most. That met our own marks. It had no case like this one, with such a species on this sort of substrate, so these values' errors may be larger. The scale of Al is set in a metallic crystal, and carries over to other materials less well. On such scales r²SCAN's binding energies of gases were off from measurements by -0.1 to +0.1 eV for Sn, -1.2 to -0.3 eV for Ti, -1.1 to -0.3 eV for Cr, +0.3 to +0.4 eV for Fe and +0.2 to +0.9 eV for Co (at most 0.3%), and no other element was tested. A distance between such a line and another element's has that error too, and shifts between like compounds should be surer. On the molecules by which we chose the PAW files, r²SCAN's shifts differed on average from those of all-electron PySCF, whose whole core relaxes, by 0.18 eV for Si (7%; 6 molecules; 0.11 eV in the final-state part alone), 0.09 eV for Cl (3%; 7 molecules; 0.03 eV in the final-state part alone), 0.15 eV for Al (6%; 6 molecules; 0.09 eV in the final-state part alone) and 0.04 eV for N (1%; 8 molecules; 0.02 eV in the final-state part alone). In tests on a few insulators and semiconductors, a line moved by 0.03 eV on average and 0.16 at most with the holes twice as far apart, at the same coverage (21 holes, in PBEsol); by 0.03 eV on average and 0.10 at most with a thicker slab (9 holes, in PBEsol); by 0.01 eV on average and 0.08 at most with a finer k-mesh (15 holes, in PBEsol); by 0.03 eV on average and 0.13 at most with a cutoff of 600 eV and exact projectors (9 holes, in r²SCAN). Between our thin slabs of one compound, the distance of the substrate's own lines from each other varies by up to about 0.4 eV (0.7 in SrTiO₃). No shift of a surface species from a free molecule was checked against measurements, and such a one also has the error of the face's vacuum level. The lines are for this coverage, and include the field of the species in the other cells. In three PBEsol tests outside metals, a quarter of the coverage moved a line by 0.14 to 0.37 eV, or 14 to 27% of the species' change to the vacuum level. A line also depends on its structure: bonds 0.02 Å shorter moved one molecule's Hf 4f by 0.22 eV.", "substrate": {"about": "Its own lines are of a hole on one atom near the clean slab's middle, which is only 4 Å under its outermost atoms, moved by their initial-state shifts to the mean of that element's atoms there.", "binding_energy_eV": {"Al 2p3/2": {"r²SCAN": 77.53, "HSE06": 77.4, "PBEsol": 77.48}, "N 1s": {"r²SCAN": 401.11, "HSE06": 401.12, "PBEsol": 401.35}}, "electronic_permittivity_in_the_slab's_middle_in_r²SCAN": 4.4, "change_of_the_vacuum_level_from_the_clean_face's_in_r²SCAN_eV": -0.61}, "lines": [{"line": "Si 2p3/2", "atom": "Si1", "which_is": "Si in Si2Cl6, bonded to 3 Cl and Si", "atoms_like_it_with_itself": 2, "bond_lengths_ang": {"Cl": [2.01, 2.05, 2.08], "Si": [2.35]}, "height_over_the_clean_face's_outermost_heavy_atom_ang": 3.3, "doubt": "Its energy was slow to settle, probably as electrons drifted into a level that the hole pulls down. So every functional's value may include some or all of that transfer, and a measured line may be split, or lie higher. ", "binding_energy_eV": {"r²SCAN": 108.78, "HSE06": 108.96, "PBEsol": 108.51}, "shifts": [{"from": "free Si2Cl6's Si bonded to 3 Cl and Si", "eV": {"r²SCAN": -0.41, "HSE06": -0.34, "PBEsol": -0.54}, "initial-state_part_in_r²SCAN_eV": 0.97, "final-state_part_in_r²SCAN_eV": -1.38}], "in_r²SCAN": {"bader_charge_without_and_with_the_hole_e": [2.19, 1.3], "species'_gain_of_bader_electrons_with_the_hole": 0.29, "correction_for_the_hole's_images_already_included_eV": 3.99}}, {"line": "Cl 2p3/2", "atom": "Cl2", "which_is": "Cl in Si2Cl6, bonded to Si, and to Al of the surface", "atoms_like_it_with_itself": 2, "bond_lengths_ang": {"Si": [2.08], "surface Al": [2.58]}, "height_over_the_clean_face's_outermost_heavy_atom_ang": 2.3, "binding_energy_eV": {"r²SCAN": 206.26, "HSE06": 206.26, "PBEsol": 206.11}, "shifts": [{"from": "free Si2Cl6's Cl bonded to Si", "eV": {"r²SCAN": -0.19, "HSE06": -0.21, "PBEsol": -0.31}, "initial-state_part_in_r²SCAN_eV": 1.21, "final-state_part_in_r²SCAN_eV": -1.4}], "in_r²SCAN": {"bader_charge_without_and_with_the_hole_e": [-0.78, -0.08], "species'_gain_of_bader_electrons_with_the_hole": 0.15, "range_of_the_like_atoms'_initial-state_shifts_from_this_one_eV": [0.0, 0.17], "correction_for_the_hole's_images_already_included_eV": 3.92}}, {"line": "Cl 2p3/2", "atom": "Cl3", "which_is": "Cl in Si2Cl6, bonded to Si", "atoms_like_it_with_itself": 4, "bond_lengths_ang": {"Si": [2.04]}, "height_over_the_clean_face's_outermost_heavy_atom_ang": 5.2, "binding_energy_eV": {"r²SCAN": 205.93, "HSE06": 205.96, "PBEsol": 205.79}, "shifts": [{"from": "free Si2Cl6's Cl bonded to Si", "eV": {"r²SCAN": -0.53, "HSE06": -0.5, "PBEsol": -0.63}, "initial-state_part_in_r²SCAN_eV": 0.62, "final-state_part_in_r²SCAN_eV": -1.15}], "in_r²SCAN": {"bader_charge_without_and_with_the_hole_e": [-0.72, 0.02], "species'_gain_of_bader_electrons_with_the_hole": 0.24, "range_of_the_like_atoms'_initial-state_shifts_from_this_one_eV": [-0.1, 0.16], "correction_for_the_hole's_images_already_included_eV": 4.21}}, {"line": "Al 2p3/2", "atom": "Al4", "which_is": "surface Al bonded to 3 N, and to Cl of the species", "atoms_like_it_with_itself": 2, "bond_lengths_ang": {"N": [1.77, 1.85, 1.85], "species Cl": [2.58]}, "height_over_the_clean_face's_outermost_heavy_atom_ang": -0.1, "binding_energy_eV": {"r²SCAN": 78.24, "HSE06": 78.17, "PBEsol": 78.13}, "shifts": [{"from": "the substrate's own line", "eV": {"r²SCAN": 0.71, "HSE06": 0.77, "PBEsol": 0.65}, "initial-state_part_in_r²SCAN_eV": 0.64, "final-state_part_in_r²SCAN_eV": 0.07}], "in_r²SCAN": {"bader_charge_without_and_with_the_hole_e": [2.37, 2.58], "range_of_the_like_atoms'_initial-state_shifts_from_this_one_eV": [0.0, 0.09], "correction_for_the_hole's_images_already_included_eV": 3.61}}], "agreement_of_the_functionals": {"shifts_whose_sign_they_agree_on": 4, "shifts_whose_sign_they_disagree_on": 0, "their_mean_span": "0.14 eV, or 31% of the shifts' mean size"}, "clean_face's_top_atoms'_binding_energies_in_r²SCAN_eV": ["Al bonded to 3 N, 0.2 Å deep: 78.31", "Al bonded to 4 N, 0.8 Å deep: 77.14"], "structure": {"about": "In Å, with z along the outward normal. The atoms with lines are numbered, and the rest of the species and the slab's nearest atoms follow.", "cell_ang": [[10.556, 0.0, 0.0], [-4.685, 8.773, 0.0], [0.0, 0.0, 25.0]], "atoms": ["Si1 0.00 0.00 0.00", "Cl2 0.19 1.81 -1.01", "Cl3 1.81 -2.28 1.93", "Al4 -0.56 2.09 -3.46", "Si 1.87 -1.43 0.08", "Cl 2.04 -3.13 -1.12", "Cl 3.55 -0.33 -0.13", "Cl -0.10 0.65 1.94", "Cl -1.74 -0.88 -0.49", "N -1.40 3.64 -3.33", "N -1.58 0.71 -4.14", "N 1.14 2.17 -4.17", "Al 1.78 -2.32 -3.44", "Al -3.03 3.42 -4.10", "Al -0.31 4.88 -4.09", "Al -1.88 1.26 -5.99", "Al 0.85 2.72 -6.00", "Al 2.16 3.55 -3.55", "Al 2.03 0.49 -4.08", "Al -3.31 0.63 -3.53", "Al -0.69 -0.97 -4.08", "N -1.78 -2.23 -3.34", "N 0.95 -0.75 -3.25", "N 0.76 -3.67 -4.17", "N 3.68 0.71 -3.33", "N -0.04 4.39 -5.96", "N -2.77 2.92 -5.97", "N -0.23 1.45 -6.86", "N 3.48 -2.21 -4.16", "N 1.34 5.09 -3.32", "Al 4.51 -0.83 -3.54", "N -4.13 2.18 -3.32"]}, "run_times": ["the ground state of a slab in VASP, in PBEsol and then r²SCAN and then HSE06, with its answer to a field (104 atoms): 711 s on 16 vCPUs (AMD EPYC).", "a core hole of a slab in VASP, in PBEsol and then r²SCAN and then HSE06, 4 runs (104 atoms): 296 to 566 s each on 16 vCPUs (AMD EPYC, Intel Xeon)."]}